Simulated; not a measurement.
{"material": "Zr(0001) on NaF(001) (rock salt structure)", "family": "metal films on oxides and halides", "design": {"metal": "Zr(0001)", "substrate": "NaF(001)"}, "interface": "Zr(0001) on NaF(001) (rock salt structure)", "metal_structure": "hcp", "model": "A clean film on a clean face, at 0 K. It is strained to a common cell with at least six of its atoms to a layer, and never to a smaller one or a multiple of that, even where the two lattices match, so it usually meets the face at many different sites. The work of adhesion is the work to part them, or twice the metal's surface energy if that is less. The contact angle follows from it by the Young–Dupré equation.", "method": "r²SCAN+rVV10 with PAW at 450 eV, in the DFT code. The learned potential PET-MAD searched for the face's reconstruction and the film's placing, and DFT relaxed the lowest that it found, with the ceramic's lower half held and the film's outer layers rigid. There is no dipole correction. Each material's crystal and surface energy, and an insulator's band edges, were calculated once beforehand, and aren't among this design's timed runs.", "check_against_measurements": {"summary": "The work of adhesion was compared with published wetting, mostly read at second hand (Harding 1970, Ogino 1973, Li 1992, Gladkikh 2015, and others). Nearly all is of liquid drops, whose works were divided by 0.78, the median ratio of the liquids' measured tensions to the calculated surface energies. On 46 pairs, changes were 0.73 J/m² off, against 0.84 for predicting none, but changes of substrate alone were no better than predicting none, and Fe, Co and Ni on silica came out about 1 J/m² too low. So the least change is supported only for a change of metal. A single contact angle, fitted to all pairs, does better, at 0.60. Pairs that reacted in the laboratory were left out, though some are allowed here, such as Ti on MgO. The angle was not scored, and the height and the barrier are unchecked. Three pairs that were found later, on Y₂O₃ and BaTiO₃, were missed by 0.4 to 0.6 J/m², and leave those figures nearly as they are. Only 16 of the listed crystals were compared, so the rest are unchecked, as are films of Sb, Bi and compounds.", "properties": {"work of adhesion": {"bar": "missed, with an error in a change of 0.73 J/m² where at most 0.45 was allowed, and 73% of signs right where 80% were needed", "least_change_taken_as_resolved": "0.8 J/m²"}}, "failed": {"a work of adhesion's change between two substrates": "an error in a change of 0.68 J/m², against a bar of 0.45 and 0.60 for predicting no change"}}, "known_limit": "The work to part is the strained film's, while the metal's surface energy is the unstrained one. The contact angle, the cap on the work of adhesion and any interface energy therefore mix the two, and may be biased where the strain changes the film's area by over 5%, as it does in this cell. The size of that bias wasn't calculated.", "work_of_adhesion_J_per_m2": 0.48, "work_to_part_J_per_m2": 0.48, "work_to_part_before_sides_relax_J_per_m2": 1.06, "work_to_part_by_PET_MAD_J_per_m2": 0.52, "given_back_as_sides_relax_J_per_m2": {"film": 0.23, "ceramic": 0.35}, "contact_angle_degrees": 139, "metal_surface_energy_J_per_m2": 1.95, "ceramic_surface_energy_mean_of_both_faces_J_per_m2": 0.44, "first_layer_above_highest_ceramic_atom_angstrom": 2.49, "first_layer_to_nearest_ceramic_atom": {"Zr–F": {"least_angstrom": 2.22, "mean_angstrom": 3.17, "film_atoms": 12, "film_atoms_near_the_least": 5, "near_means_within_angstrom": 0.35}, "Zr–Na": {"least_angstrom": 3.26, "mean_angstrom": 3.44, "film_atoms": 12, "film_atoms_near_the_least": 11, "near_means_within_angstrom": 0.35}}, "in_the_top_angstrom_of_a_cell_of_the_bare_face": "1 F and 1 Na", "area_angstrom2": 114.9, "film_principal_strains": [0.058, -0.0005], "angle_as_laid_between_film_shortest_in_plane_bond_and_face_shortest_repeat_degrees": 14.0, "k_mesh": [3, 2, 1], "electron_barrier_with_HSE06_edges_eV": 2.04, "ceramic_HSE06_gap_on_its_mesh_eV": 8.73, "barrier_range_over_the_middle_atoms_eV": 0.77, "barrier_definition": "The bulk's HSE06 conduction edge, lined up on the electrostatic potential at the slab's middle atoms, less the slab's r²SCAN+rVV10 Fermi level. The range is the span of those atoms' line-ups. That span is between single sites of a thin, relaxed slab, and isn't the mean's error. In 173 test designs the innermost atoms alone moved the mean by at most about 0.25 eV.", "bulk_HSE06_and_r2SCAN_edges_seconds_on_16_CPUs": 4, "structure_relaxed_by_PET_MAD": {"cell_angstrom": [[3.232, 9.696, 0.0], [-9.696, 6.464, 0.0], [0.0, 0.0, 28.728]], "elements": ["F", "F", "F", "F", "F", "F", "F", "F", "F", "F", "F", "Na", "Na", "Na", "Na", "Na", "Na", "Na", "Na", "Na", "Na", "Na", "F", "F", "F", "F", "F", "F", "F", "F", "F", "F", "F", "Na", "Na", "Na", "Na", "Na", "Na", "Na", "Na", "Na", "Na", "Na", "F", "F", "F", "F", "F", "F", "F", "F", "F", "F", "F", "Na", "Na", "Na", "Na", "Na", "Na", "Na", "Na", "Na", "Na", "Na", "F", "F", "F", "F", "F", "F", "F", "F", "F", "F", "F", "Na", "Na", "Na", "Na", "Na", "Na", "Na", "Na", "Na", "Na", "Na", "Zr", "Zr", "Zr", "Zr", "Zr", "Zr", "Zr", "Zr", "Zr", "Zr", "Zr", "Zr", "Zr", "Zr", "Zr", "Zr", "Zr", "Zr", "Zr", "Zr", "Zr", "Zr", "Zr", "Zr", "Zr", "Zr", "Zr", "Zr", "Zr", "Zr", "Zr", "Zr", "Zr", "Zr", "Zr", "Zr", "Zr", "Zr", "Zr", "Zr", "Zr", "Zr", "Zr", "Zr", "Zr", "Zr", "Zr", "Zr"], "positions_angstrom": [[-4.846, 8.077, 5.5], [-4.846, 11.308, 5.5], [-4.846, 14.54, 5.5], [-1.614, 4.845, 5.5], [-1.614, 8.077, 5.5], [-1.614, 11.308, 5.5], [-4.846, 4.845, 5.5], [-8.078, 8.077, 5.5], [-8.078, 11.308, 5.5], [1.618, 8.077, 5.5], [-1.614, 1.613, 5.5], [-6.463, 6.46, 5.533], [-6.463, 9.692, 5.533], [-6.463, 12.924, 5.533], [-3.231, 3.228, 5.533], [-3.231, 6.46, 5.533], [-3.231, 9.692, 5.533], [-3.231, 12.924, 5.533], [-6.463, 16.156, 5.533], [0.001, 3.228, 5.533], [0.001, 6.46, 5.533], [0.001, 9.692, 5.533], [-6.464, 6.464, 7.819], [-6.464, 9.696, 7.819], [-6.464, 12.928, 7.819], [-3.232, 3.232, 7.819], [-3.232, 6.464, 7.819], [-3.232, 9.696, 7.819], [-3.232, 12.928, 7.819], [0.0, 0.0, 7.819], [0.0, 3.232, 7.819], [0.0, 6.464, 7.819], [0.0, 9.696, 7.819], [-4.848, 8.08, 7.819], [-4.848, 11.312, 7.819], [-4.848, 14.544, 7.819], [-1.616, 4.848, 7.819], [-1.616, 8.08, 7.819], [-1.616, 11.312, 7.819], [-4.848, 4.848, 7.819], [-8.08, 8.08, 7.819], [1.616, 4.848, 7.819], [1.616, 8.08, 7.819], [-1.616, 1.616, 7.819], [-4.854, 8.075, 10.15], [-4.787, 11.299, 10.22], [-4.838, 14.55, 10.221], [-1.622, 4.786, 10.224], [-1.637, 8.107, 10.164], [-1.642, 11.321, 10.293], [-4.859, 4.775, 10.233], [-8.161, 8.074, 10.231], [1.604, 4.831, 10.148], [1.643, 8.121, 10.141], [-1.6, 1.658, 10.263], [-6.474, 6.464, 10.11], [-6.47, 9.689, 10.088], [-6.464, 12.926, 10.08], [-3.244, 3.226, 10.06], [-3.232, 6.458, 10.093], [-3.25, 9.663, 10.04], [-3.257, 12.927, 10.074], [-0.001, -0.013, 10.055], [0.014, 3.26, 10.038], [0.006, 6.48, 10.092], [-0.002, 9.678, 10.09], [-6.534, 6.403, 12.363], [-6.488, 9.688, 12.301], [-6.404, 13.018, 12.279], [-3.153, 3.272, 12.999], [-3.225, 6.491, 12.305], [-3.444, 9.444, 13.102], [-3.17, 12.568, 13.061], [-0.224, 0.146, 13.046], [0.026, 3.38, 13.109], [0.064, 6.454, 12.313], [-0.007, 9.663, 12.324], [-4.98, 7.958, 12.457], [-4.99, 11.286, 12.526], [-4.853, 14.552, 12.614], [-1.575, 4.99, 12.529], [-1.546, 7.989, 12.51], [-1.583, 11.105, 12.565], [-4.794, 4.919, 12.524], [-8.052, 8.14, 12.532], [1.722, 4.953, 12.468], [1.598, 8.058, 12.446], [-1.756, 1.637, 12.509], [-0.373, 18.84, 15.297], [1.184, 16.046, 15.756], [3.431, 13.328, 15.312], [-4.146, 17.535, 15.818], [-1.9, 15.26, 15.837], [0.068, 12.996, 15.271], [2.651, 9.909, 15.26], [-5.313, 14.089, 16.007], [0.269, 21.989, 15.26], [2.694, 19.47, 15.739], [4.494, 16.542, 15.737], [-3.094, 20.562, 15.823], [-1.008, 20.425, 17.996], [1.126, 17.941, 18.057], [3.108, 15.32, 18.057], [-4.497, 19.433, 18.139], [-2.034, 17.318, 17.959], [0.009, 14.602, 18.117], [1.982, 11.976, 17.807], [-5.417, 16.272, 18.155], [-3.237, 13.862, 18.16], [-1.148, 11.526, 18.034], [4.399, 18.608, 18.04], [-3.39, 22.564, 18.232], [-0.858, 18.366, 20.659], [1.296, 15.942, 20.659], [3.451, 13.518, 20.659], [-4.09, 17.558, 20.659], [-1.936, 15.134, 20.659], [0.219, 12.71, 20.659], [2.374, 10.286, 20.659], [-5.168, 14.326, 20.659], [0.219, 21.598, 20.659], [2.374, 19.174, 20.659], [4.528, 16.75, 20.659], [-3.013, 20.79, 20.659], [-1.218, 20.251, 23.228], [0.937, 17.827, 23.228], [3.092, 15.403, 23.228], [-4.45, 19.443, 23.228], [-2.295, 17.019, 23.228], [-0.14, 14.595, 23.228], [2.014, 12.172, 23.228], [-5.527, 16.211, 23.228], [-3.372, 13.787, 23.228], [-1.218, 11.364, 23.228], [4.169, 18.635, 23.228], [-3.372, 22.675, 23.228]]}, "structure_relaxed_by_DFT": {"cell_angstrom": [[3.232, 9.696, 0.0], [-9.696, 6.464, 0.0], [0.0, 0.0, 28.728]], "elements": ["F", "F", "F", "F", "F", "F", "F", "F", "F", "F", "F", "Na", "Na", "Na", "Na", "Na", "Na", "Na", "Na", "Na", "Na", "Na", "F", "F", "F", "F", "F", "F", "F", "F", "F", "F", "F", "Na", "Na", "Na", "Na", "Na", "Na", "Na", "Na", "Na", "Na", "Na", "F", "F", "F", "F", "F", "F", "F", "F", "F", "F", "F", "Na", "Na", "Na", "Na", "Na", "Na", "Na", "Na", "Na", "Na", "Na", "F", "F", "F", "F", "F", "F", "F", "F", "F", "F", "F", "Na", "Na", "Na", "Na", "Na", "Na", "Na", "Na", "Na", "Na", "Na", "Zr", "Zr", "Zr", "Zr", "Zr", "Zr", "Zr", "Zr", "Zr", "Zr", "Zr", "Zr", "Zr", "Zr", "Zr", "Zr", "Zr", "Zr", "Zr", "Zr", "Zr", "Zr", "Zr", "Zr", "Zr", "Zr", "Zr", "Zr", "Zr", "Zr", "Zr", "Zr", "Zr", "Zr", "Zr", "Zr", "Zr", "Zr", "Zr", "Zr", "Zr", "Zr", "Zr", "Zr", "Zr", "Zr", "Zr", "Zr"], "positions_angstrom": [[-4.846, 8.077, 5.5], [-4.846, 11.308, 5.5], [-4.846, 14.54, 5.5], [-1.614, 4.845, 5.5], [-1.614, 8.077, 5.5], [-1.614, 11.308, 5.5], [-4.846, 4.845, 5.5], [-8.078, 8.077, 5.5], [-8.078, 11.308, 5.5], [1.618, 8.077, 5.5], [-1.614, 1.613, 5.5], [-6.463, 6.46, 5.533], [-6.463, 9.692, 5.533], [-6.463, 12.924, 5.533], [-3.231, 3.228, 5.533], [-3.231, 6.46, 5.533], [-3.231, 9.692, 5.533], [-3.231, 12.924, 5.533], [-6.463, 16.156, 5.533], [0.001, 3.228, 5.533], [0.001, 6.46, 5.533], [0.001, 9.692, 5.533], [-6.464, 6.464, 7.819], [-6.464, 9.696, 7.819], [-6.464, 12.928, 7.819], [-3.232, 3.232, 7.819], [-3.232, 6.464, 7.819], [-3.232, 9.696, 7.819], [-3.232, 12.928, 7.819], [0.0, 0.0, 7.819], [0.0, 3.232, 7.819], [0.0, 6.464, 7.819], [0.0, 9.696, 7.819], [-4.848, 8.08, 7.819], [-4.848, 11.312, 7.819], [-4.848, 14.544, 7.819], [-1.616, 4.848, 7.819], [-1.616, 8.08, 7.819], [-1.616, 11.312, 7.819], [-4.848, 4.848, 7.819], [-8.08, 8.08, 7.819], [1.616, 4.848, 7.819], [1.616, 8.08, 7.819], [-1.616, 1.616, 7.819], [-4.859, 8.068, 10.091], [-4.792, 11.283, 10.157], [-4.858, 14.536, 10.132], [-1.635, 4.772, 10.162], [-1.644, 8.098, 10.109], [-1.65, 11.312, 10.239], [-4.863, 4.762, 10.179], [-8.174, 8.069, 10.164], [1.595, 4.821, 10.085], [1.632, 8.114, 10.094], [-1.605, 1.657, 10.229], [-6.483, 6.447, 10.078], [-6.479, 9.679, 10.063], [-6.474, 12.916, 10.064], [-3.255, 3.219, 10.103], [-3.242, 6.445, 10.084], [-3.256, 9.647, 10.088], [-3.271, 12.924, 10.114], [-0.007, -0.025, 10.096], [0.009, 3.255, 10.072], [-0.002, 6.47, 10.072], [-0.004, 9.668, 10.088], [-6.566, 6.375, 12.243], [-6.514, 9.661, 12.214], [-6.42, 12.984, 12.21], [-3.19, 3.236, 12.983], [-3.246, 6.464, 12.244], [-3.4, 9.458, 13.033], [-3.16, 12.573, 13.009], [-0.172, 0.183, 13.021], [0.0, 3.357, 13.109], [0.035, 6.406, 12.23], [0.008, 9.663, 12.271], [-4.99, 7.936, 12.442], [-5.009, 11.253, 12.508], [-4.9, 14.545, 12.66], [-1.622, 4.97, 12.523], [-1.547, 7.967, 12.518], [-1.577, 11.092, 12.552], [-4.856, 4.916, 12.569], [-8.04, 8.083, 12.528], [1.708, 4.93, 12.46], [1.567, 8.02, 12.477], [-1.731, 1.635, 12.521], [-0.354, 18.856, 15.262], [1.195, 16.069, 15.775], [3.488, 13.43, 15.309], [-3.971, 17.686, 15.801], [-1.94, 15.297, 15.886], [0.047, 13.006, 15.306], [2.702, 9.919, 15.279], [-5.205, 14.209, 15.978], [0.194, 21.992, 15.209], [2.762, 19.429, 15.736], [4.538, 16.602, 15.783], [-2.924, 20.669, 15.812], [-0.886, 20.375, 17.986], [1.225, 17.962, 18.006], [3.136, 15.312, 18.031], [-4.439, 19.499, 18.098], [-1.906, 17.379, 17.938], [0.067, 14.57, 18.091], [2.051, 12.024, 17.669], [-5.294, 16.37, 18.086], [-3.215, 13.785, 18.113], [-1.067, 11.557, 17.962], [4.552, 18.694, 18.006], [-3.299, 22.57, 18.174], [-0.864, 18.388, 20.604], [1.29, 15.964, 20.604], [3.445, 13.541, 20.604], [-4.096, 17.58, 20.604], [-1.942, 15.156, 20.604], [0.213, 12.733, 20.604], [2.368, 10.309, 20.604], [-5.173, 14.349, 20.604], [0.213, 21.62, 20.604], [2.368, 19.196, 20.604], [4.522, 16.772, 20.604], [-3.019, 20.812, 20.604], [-1.223, 20.274, 23.173], [0.931, 17.85, 23.173], [3.086, 15.426, 23.173], [-4.455, 19.466, 23.173], [-2.301, 17.042, 23.173], [-0.146, 14.618, 23.173], [2.009, 12.194, 23.173], [-5.533, 16.234, 23.173], [-3.378, 13.81, 23.173], [-1.223, 11.386, 23.173], [4.163, 18.658, 23.173], [-3.378, 22.698, 23.173]]}, "notes_on_the_results": {"warnings": ["The ceramic's top, from which the height is taken, is at its highest F, and 0.71 Å above the bare face's. Of the atoms in its outer 1 Å, 5 of 11 F have risen by 0.59 to 0.73 Å, 8 of 11 Na have risen by 0.13 to 0.29 Å and 6 of 11 F have sunk by 0.12 to 0.18 Å. The rest have kept their heights within 0.1 Å."]}, "run_times": ["search of a film's placings with PET-MAD (136 atoms): 95 s on 16 vCPUs (Intel Xeon).", "r²SCAN+rVV10 relaxation of a slab, 5 runs (48 to 136 atoms): 39 to 1,023 s each on 16 vCPUs (AMD EPYC, Intel Xeon).", "r²SCAN+rVV10 levels of a slab (136 atoms): 96 s on 16 vCPUs (AMD EPYC)."]}